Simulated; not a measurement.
{"formula": "Na2InVBr6", "space_group": "P1", "property": "refractive index and optical absorption", "method": {"name": "r²SCAN+U+rVV10 by independent particles, moved to HSE06's gap, without excitons, local fields, phonons or spin–orbit coupling", "program": "dft", "known_error": "We have no test on magnets, and in our tests on 54 other crystals with direct gaps over 1.2 eV, it missed the refractive index measured below the gap by 3% on average."}, "notes": ["Spin–orbit coupling, which is left out, may change the gap and this spectrum.", "HSE06 can hold up moments and open a false gap in a compound that is really a metal, as many with one d electron or a mixed valence are.", "The onsets share the error of HSE06's gap. In our tests on 44 magnetic insulators of 3d metals, HSE06 missed the measured gap, mostly an edge of absorption, by 0.7 eV on average, and was usually too wide.", "The remaining notes are on the crystal's structure and ground state.", "In our tests on five chlorides and bromides, the gap in r²SCAN with a U was up to 1.5 eV too narrow.", "r²SCAN+U+rVV10 can choose the wrong magnetic order, or give one to a crystal that really has none.", "With a U, an order of the d orbitals can distort a crystal far more than it really does."], "caution": "Some of these results are doubtful; see the notes after them.", "values": {"refractive_index_at_long_wavelengths": 2.18, "electronic_permittivity": 4.74, "refractive_index_at_589_nm": 1.85, "refractive_index_at_589_nm_by_polarisation": {"at 22° from c": 1.68, "at 50° from b": 1.8, "at 42° from a": 2.05}, "birefringence_at_long_wavelengths": 0.258, "birefringence_at_589_nm": 0.363, "abbe_number": null, "onset_of_direct_absorption_at_1_per_μm_eV": 1.36, "onset_above_band_gap_eV": 0.0, "onset_of_direct_absorption_at_10_per_μm_eV": 1.5, "direct_absorption_at_589_nm_per_μm": 0.088, "efficiency_of_an_ideal_solar_cell_0.5_μm_thick_by_direct_absorption_percent": 24.2}, "structure": {"cell": {"a": 7.168, "b": 7.198, "c": 7.751, "alpha": 62.6, "beta": 62.89, "gamma": 60.27}, "sites": [["Na", "1a", 0, 0, 0], ["Na", "1a", 0.4771, 0.4787, 0.5643], ["In", "1a", 0.1874, 0.1848, 0.4372], ["V", "1a", 0.6706, 0.6695, 0.9901], ["Br", "1a", 0.0389, 0.7427, 0.773], ["Br", "1a", 0.2928, 0.6145, 0.2271], ["Br", "1a", 0.4492, 0.0335, 0.7699], ["Br", "1a", 0.6176, 0.8604, 0.2278], ["Br", "1a", 0.7513, 0.4462, 0.7672], ["Br", "1a", 0.858, 0.2925, 0.229]], "relaxed_in": "r²SCAN+U+rVV10 (U = 1 eV on V)", "starting_structure": "a calculated one from the Alexandria database"}, "ground_state": {"method": "r²SCAN+U+rVV10", "program": "dft", "energy_above_hull_meV_per_atom": 125, "magnetic_order": "antiferromagnetic", "kind_of_order_is_decided_in_this_method": false}, "notes_on_the_results": {"notes": ["Every transition is moved up by 0.89 eV, which makes the least direct gap 1.36 eV, as in HSE06. That is also its band gap.", "The transition across r²SCAN+U+rVV10's least direct gap is weak: its Kane energy 2|p|²/m is 0.14 eV, as a mean over polarisations. No transition at that point up to 3.0 eV higher has a mean Kane energy of 1 eV.", "Some polarisation reaches 1 per μm at 1.36 eV, and at 1.47 eV all of them do, a spread of 0.11 eV. The first polarisation lies at 48° from a and the last at 22° from b, 87° apart.", "Up to 8 eV, the mean ε₂, smoothed by 0.1 eV, has 5 peaks, of which the lowest in energy and the most prominent are 5.4 at 1.6 eV, 2.8 at 3.1 eV, 4.6 at 5.6 eV and 3.4 at 6.9 eV.", "Light of 589 nm lies above the direct gap, so the index there is the real part of a complex one, which we haven't tested and which can change fast with the wavelength. The mean index rises by 0.7130 from 656 to 486 nm, for an Abbe number of 1.2, which doesn't count, since the crystal absorbs at or near those wavelengths.", "Sunlight (AM1.5G) offers 34.3 mA/cm² above the band gap of 1.36 eV, of which a film 500 nm thick on a mirror, with no reflection at its front, absorbs 24.9. With only the radiative loss of a perfect absorber with that gap, a film's efficiency would be 24.2%. That is as uncertain as the absorption near the edge.", "The shift exceeds the gap that it corrects, so the strength of the absorption near the edge is uncertain. Where that absorption is strong, the index is uncertain too, even at long wavelengths. In a magnet one shift for all transitions is crude, and those within an ion's own shell, which colour many such crystals, are missing.", "The remaining notes are on the crystal's structure and ground state.", "The crystal's structure is within 0.1 Å of space group R3.", "The crystal's relaxation began in space group R3 with 10 atoms in the primitive cell, and didn't keep that symmetry.", "The magnetic order is undecided, since the lowest states are too close to rank with confidence. The spins lie 7.2 Å or more apart and hardly couple, so they would be paramagnetic at all but the lowest temperatures.", "The gap depends on the order: in r²SCAN+U+rVV10 and on the same k-points, another state, with a net moment of 2.0 μB per formula unit, has a gap that is 0.06 eV narrower."]}, "run_times": {"this_property": ["HSE06 single point with band energies (20 atoms, 18 k-points, bands at 7 k-points, spin-polarised): 3.9 min on 32 vCPUs (Intel Xeon).", "r²SCAN+U+rVV10 single point with independent-particle optics (20 atoms, 72 k-points, 36-point k-mesh for the optics, 200 bands, k·p interpolation between the k-points, spin-polarised): 3.3 min on 16 vCPUs (Intel Xeon).", "r²SCAN+U+rVV10 single point with independent-particle optics (20 atoms, 72 k-points, 1 k-point for the optics, 36 empty bands, spin-polarised): 5.0 min on 16 vCPUs (Intel Xeon).", "Together these used 4.3 vCPU-hours."]}}